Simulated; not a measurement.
{"formula": "Ba2CuO2Br", "space_group": "R-3m", "property": "effective masses", "method": {"name": "r²SCAN+rVV10 without spin–orbit coupling or phonons, as the bare bands' conductivity masses, averaged over each edge's carriers at 300 K", "program": "The DFT code and BoltzTraP2 26.3.1", "known_error": "We have no test on bands as narrow as its holes', whose masses depend strongly on the functional, and whose real carriers often hop as small polarons, while in our tests the electrons' masses of 12 semiconductors were 8% off HSE06's."}, "notes": ["A carrier's mass is the harmonic mean over directions.", "The distance to the next band is the least at one k-point, among the states within 0.1 eV of the edge.", "Values are capped at 50 mₑ. A heavier mass is only rough, and the interpolation's noise can make it far too light.", "Coordinates of k are in the reciprocal axes of the conventional cell.", "The remaining notes are on the crystal's structure and ground state.", "r²SCAN+rVV10 puts Cu's and Ag's filled d levels too high, so such a compound's gap is typically 0.8 to 1.5 eV too narrow, and can close."], "structure": {"cell": {"a": 4.287, "c": 29.032}, "sites": [["Ba", "6c", 0, 0, 0.2484], ["Cu", "3a", 0, 0, 0], ["O", "6c", 0, 0, 0.0615], ["Br", "3b", 0, 0, 0.5]], "relaxed_in": "r²SCAN+rVV10", "starting_structure": "a measured one from the Crystallography Open Database"}, "values": {"electron_mass_mₑ": 1.1, "electron_masses_by_direction_mₑ": {"in the ab plane": 0.85, "along c": 2.4}, "electron_density_of_states_mass_mₑ": 2.4, "effective_density_of_conduction_states_at_300_K_per_cm3": 9.2e+19, "conduction_bottom_at": "zone-boundary point k = (0.5, 0, 0.5)", "distance_to_the_next_conduction_band_eV": 1.25, "hole_mass_mₑ": 12, "hole_masses_by_direction_mₑ": {"in the ab plane": 8.2, "along c": "over 50"}, "hole_density_of_states_mass_mₑ": 22, "effective_density_of_valence_states_at_300_K_per_cm3": 2.5e+21, "valence_top_at": "zone-boundary point k = (0.5, 0, 0.5)", "distance_to_the_next_valence_band_eV": 0.01}, "ground_state": {"method": "r²SCAN+rVV10", "program": "dft", "energy_above_hull_meV_per_atom": 0, "magnetic_order": "none"}, "notes_on_the_results": {"notes": ["Holes, whose edge lies at the zone-boundary point k = (0.5, 0, 0.5): 8.15 mₑ in the ab plane and 100 along c, with a harmonic mean of 11.8. Their density-of-states mass, with all bands and valleys, is 21.6 mₑ. At the edge's own wavevector, the next band lies 0.14 eV lower. Among the states within 0.1 eV of the edge, that vertical distance falls to about 0.01 eV."]}, "run_times": {"this_property": ["r²SCAN+rVV10 single point with band energies, 2 runs (6 atoms, 64 k-points): 10 s (bands at 49 k-points) and 15 s (bands at 140 k-points) on 4 vCPUs (AMD EPYC).", "r²SCAN+rVV10 single point with band energies, 3 runs (6 atoms, 64 k-points): from 7 s (bands at 170 k-points) to 13 s (bands at 320 k-points) on 16 vCPUs (AMD EPYC), summing to 33 s.", "BoltzTraP2, band interpolation and Boltzmann transport (6 atoms, 3 bands, 331 irreducible k-points): 7 s on 4 vCPUs (AMD EPYC).", "Together these used 11 vCPU-minutes."]}}